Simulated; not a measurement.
{"formula": "Na3AgIn2", "space_group": "Fd-3m", "property": "orbital make-up of the electronic states", "method": {"name": "r²SCAN, with Löwdin's projections of the states", "program": "our DFT code", "known_error": "In our tests on 61 crystals, our DFT code and VASP agreed within 0.05 eV on a centre and 1 point on a share nine times in ten, but another choice of orbitals often changes a share by 10 to 60% of itself, and typically moves a centre by 0.1 eV, or by 0.3 for an early metal's d and 0.7 for a metal's p."}, "notes": ["Our DFT code projects the states on free atoms' orbitals, made orthogonal by Löwdin's method, and our own script averages over energy, so counts and shares are approximate.", "A shell's centre is the mean energy of the middle 80% of its filled states, over all its element's atoms, and its marks are the means around their 10% and 90% points. Its count includes its share of the bonds, so a formally empty shell has one too.", "Energies are from the Fermi level, and states are counted down to −12 eV, or −17 for In 5s and In 5p. A shell may have gaps between its marks, so its centre is a mean and needn't be a level. Weight in a distant band can pull a mark far out, and the centre too.", "Densities of states are of both spins, and are converged to about 5%, except beside narrow peaks and in dips. Those at the Fermi level are averaged over about 0.1 eV, so beside a steep edge they take in its tail.", "The rest of the states lies in shells that aren't named, such as most elements' outer s, or in no orbital, as between the atoms. Most metals' empty p shells aren't projected on, so their neighbours' counts and shares take in part of that weight.", "These states are calculated without spin–orbit coupling, which would split In 5p."], "structure": {"origin_choice": 2, "cell": {"a": 13.656}, "sites": [["Na", "48f", 0.42, 0.125, 0.125], ["Ag", "16c", 0, 0, 0], ["In", "32e", 0.2072, 0.2072, 0.2072]], "relaxed_in": "r²SCAN", "starting_structure": "a measured one from the Crystallography Open Database"}, "values": {"filled_shells": {"Ag 4d": {"electrons_per_atom": 9.8, "centre_eV": -5.06, "lower_mark_eV": -5.7, "upper_mark_eV": -4.5}, "In 5s": {"electrons_per_atom": 1.4, "centre_eV": -5.19, "lower_mark_eV": -8.2, "upper_mark_eV": -1.5}, "In 5p": {"electrons_per_atom": 2.5, "centre_eV": -2.17, "lower_mark_eV": -5.8, "upper_mark_eV": -0.5}}, "states_at_the_fermi_level_per_eV_per_atom": 0.36, "mean_states_per_eV_per_atom_in_ranges_from_the_fermi_level": {"−1.5 to 0 eV": 0.36, "−0.3 to 0 eV": 0.31, "0 to 0.3 eV": 0.33, "0 to 1.5 eV": 0.34}, "shares_at_the_fermi_level_percent": {"In 5p": 51, "In 5s": 13, "Ag 4d": 2, "the rest": 34}, "states_at_the_fermi_level_per_eV_per_atom_of_its_element": {"Ag 4d": 0.047, "In 5s": 0.14, "In 5p": 0.56}}, "ground_state": {"method": "r²SCAN", "program": "our DFT code", "energy_above_hull_meV_per_atom": 0, "magnetic_order": "none"}, "notes_on_the_results": {"notes": ["Within 1.5 eV of the Fermi level the density of states, per eV and atom and averaged over about 0.1 eV, is highest (0.68) at −0.80 eV. It stays above half of that from −1.23 to −0.68 eV. Within 1.5 eV of the Fermi level it is lowest (0.16) at −0.50 eV."]}, "run_times": {"this_property": ["Our DFT code, r²SCAN single point with density of states (24 atoms, 5×5×5 k-mesh, 9×9×9 k-mesh for the density of states): 31 s on 16 vCPUs (AMD EPYC)."]}}